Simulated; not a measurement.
{"material": "amorphous Ga₀.₉Si₀.₁O₁.₅₅ on monolayer MoS₂", "family": "amorphous insulators on monolayer channels", "design": {"channel": "MoS2", "host": "Ga", "guest": "Si", "share": 0.1, "nitrogen": 0}, "what": "one periodic stack of amorphous Ga₀.₉Si₀.₁O₁.₅₅ and monolayer MoS₂, with two interfaces", "formula": "Ga48Mo12H8O86S24Si5", "method": "A stack is periodic, with one perfect trigonal prismatic sheet of 12 formula units between the two faces of a film of the insulator. The film was melted and quenched alone by the learned potential PET-MAD, with every mass set to 25 u, and four hydrogens on each face, which extra anions balance (two H₂O in an oxide). Restraints kept it within 21 Å, the anions apart, and each hydrogen on an anion near its face. That potential, with D3's dispersion, laid the sheet on the film and set the stack's height. Then r²SCAN+rVV10 relaxed its atoms for up to about eight steps at Γ, and r²SCAN at one other k-point lined up the sheet and the film's middle by the potentials at their atoms. The insulator's edges are medians over 6 cells of the glass alone, which PET-MAD quenched and r²SCAN relaxed. They are from PBE0 with 1/ε∞ of exact exchange, in one snapshot of PET-MAD's zero-point and 300 K vibrations. The sheet is cut from the 2H crystal, as r²SCAN+rVV10 relaxes that. Its edges are the free sheet's in HSE06, each moved as spin–orbit coupling moves r²SCAN's. The code is our DFT code, but for the crystal, the spin–orbit shifts and the glass's ε∞, which are VASP's.", "check_against_measurements": {"summary": "This method failed its check, against 20 barriers for holes by photoemission on MoS₂ and WS₂ of one or more layers. A change of insulator was 1.31 eV off (root mean square), where 0.5 was allowed and predicting no change gives 1.28. The values were 1.0 eV off, and the worst, one each of TiO₂ and ZnO, 2.5 eV. Three changes of channel on silica were 0.95 eV off, against 0.57. Six conduction edges by internal photoemission were from 0.4 eV too low to 1.4 eV too high. These figures are from before hydrogen was tethered to the anions in the melt. The channel's gap, which the barrier for electrons subtracts, is unchecked, as are the density, the permittivity and the bonds.", "properties": {}}, "caveats": ["The barriers rest on the dipoles of the film's faces, which the potential and the assumed amount of hydrogen set, and the standard errors leave that out. The potential feels no long-range field, and nothing keeps a film unpolarised. So a stack's barriers are for the film's middle, between faces whose own can differ by 2 eV. An insulator that is grown on a sheet may meet it quite differently, and its screening of the sheet's gap isn't included.", "A stack has a gap if r²SCAN gives it over 0.3 eV at its one k-point. The others are averaged in, and the mean is unsound if they are the majority.", "By our own rule, a cell is partly crystallised if its cations' strongest Bragg peak is over half a perfect crystal's. Glassy ones have 0.15 to 0.4 of it, and some lie between.", "The hybrid's gaps of these glasses can miss those of real films by about 2 eV either way. Silica's is 9.9 eV against a measured 8.9 (Afanas'ev and Stesmans, 2000).", "The quick quench leaves defects in some films, such as molecules of water, or silicon with under four anions."], "this_stack": {"electron_barrier_ev": 0.827, "hole_barrier_ev": 2.251, "r2scan_gap_at_one_k_point_ev": 2.122}, "mean_of_all_stacks": {"electron_barrier_ev": 0.382, "hole_barrier_ev": 2.694, "percent_with_a_gap": 100.0}, "partly_crystallised": false, "strongest_bragg_peak_of_the_cations": 0.25, "closest_pair_across_without_hydrogen": {"atoms": "S–O", "angstrom": 2.77}, "hydrogens_on_no_anion": 0, "oxygens_with_two_or_more_hydrogens": 1, "silicons_with_under_four_anions": 0, "quench_ps": 14.7, "structure_from_learned_potential": {"lattice_angstrom": [[11.0, 0.0, 0.0], [-5.5, 9.526, 0.0], [0.0, 0.0, 25.445]], "sites_fractional": [["Mo", 0.1658, 0.6868, 0.0566], ["S", 0.8319, 0.3524, 0.9956], ["S", 0.8321, 0.3535, 0.1172], ["Mo", 0.3326, 0.0205, 0.0571], ["S", 0.9992, 0.6871, 0.9949], ["S", 0.9985, 0.69, 0.1162], ["Mo", 0.1664, 0.186, 0.0568], ["S", 0.8311, 0.8534, 0.9948], ["S", 0.8317, 0.8527, 0.1171], ["Mo", 0.3333, 0.519, 0.0564], ["S", 0.9994, 0.1857, 0.9956], ["S", 0.9991, 0.186, 0.1179], ["Mo", 0.4994, 0.8527, 0.0571], ["S", 0.1657, 0.5184, 0.9958], ["S", 0.167, 0.5194, 0.1171], ["Mo", 0.4989, 0.3527, 0.0569], ["S", 0.1677, 0.0212, 0.9952], ["S", 0.1648, 0.0192, 0.1178], ["Mo", 0.665, 0.6865, 0.0561], ["S", 0.3329, 0.352, 0.9956], ["S", 0.3325, 0.353, 0.118], ["Mo", 0.8316, 0.0191, 0.0566], ["S", 0.4985, 0.6866, 0.9954], ["S", 0.4989, 0.6857, 0.1179], ["Mo", 0.6644, 0.1855, 0.0567], ["S", 0.3344, 0.8553, 0.9964], ["S", 0.3318, 0.8527, 0.1181], ["Mo", 0.8319, 0.5206, 0.0563], ["S", 0.4986, 0.1863, 0.9959], ["S", 0.4991, 0.1869, 0.1184], ["Mo", 0.9988, 0.8549, 0.0555], ["S", 0.6648, 0.5191, 0.9952], ["S", 0.6659, 0.5213, 0.1176], ["Mo", 0.9989, 0.352, 0.0567], ["S", 0.665, 0.0193, 0.9958], ["S", 0.6657, 0.0201, 0.118], ["O", 0.4484, 0.3265, 0.5424], ["O", 0.3833, 0.045, 0.8582], ["O", 0.0546, 0.9751, 0.7159], ["O", 0.5231, 0.7816, 0.4266], ["Ga", 0.3402, 0.1631, 0.5905], ["Ga", 0.7564, 0.2741, 0.3229], ["Ga", 0.5976, 0.7032, 0.3803], ["O", 0.8919, 0.5703, 0.5164], ["Ga", 0.1645, 0.6642, 0.6481], ["O", 0.0777, 0.535, 0.803], ["O", 0.9313, 0.4054, 0.2948], ["Ga", 0.9869, 0.0628, 0.5883], ["Ga", 0.095, 0.6765, 0.7547], ["O", 0.4376, 0.7706, 0.54], ["O", 0.4691, 0.9917, 0.4589], ["O", 0.172, 0.1153, 0.8171], ["Ga", 0.7586, 0.7842, 0.6319], ["O", 0.9276, 0.0791, 0.5186], ["O", 0.038, 0.2204, 0.6349], ["Ga", 0.089, 0.8937, 0.2705], ["O", 0.5221, 0.9512, 0.7089], ["Ga", 0.8128, 0.6842, 0.5261], ["O", 0.1737, 0.2816, 0.7312], ["Si", 0.6438, 0.1941, 0.6168], ["O", 0.1435, 0.5885, 0.4627], ["O", 0.1571, 0.598, 0.5777], ["O", 0.2353, 0.7599, 0.3803], ["Ga", 0.9239, 0.5558, 0.2605], ["O", 0.7762, 0.1364, 0.3575], ["O", 0.5698, 0.5789, 0.2594], ["Ga", 0.3422, 0.4057, 0.5248], ["O", 0.204, 0.6948, 0.8892], ["O", 0.9347, 0.302, 0.7464], ["O", 0.7118, 0.6413, 0.4057], ["Ga", 0.0528, 0.9447, 0.787], ["O", 0.9123, 0.5527, 0.7403], ["O", 0.6855, 0.3407, 0.5865], ["O", 0.2528, 0.6985, 0.7174], ["O", 0.6936, 0.5796, 0.7973], ["Ga", 0.7632, 0.8527, 0.7488], ["Ga", 0.2295, 0.3106, 0.8046], ["Ga", 0.762, 0.5726, 0.7291], ["O", 0.7319, 0.6228, 0.5933], ["O", 0.078, 0.7609, 0.6782], ["Si", 0.1141, 0.6025, 0.4018], ["O", 0.2937, 0.2694, 0.3777], ["O", 0.8591, 0.9723, 0.4073], ["Ga", 0.5572, 0.4596, 0.5922], ["O", 0.1665, 0.3797, 0.863], ["Ga", 0.1074, 0.4175, 0.301], ["Ga", 0.0943, 0.6484, 0.5205], ["O", 0.3413, 0.8336, 0.6261], ["O", 0.6851, 0.3969, 0.6993], ["O", 0.2714, 0.626, 0.2751], ["Si", 0.3177, 0.1442, 0.4051], ["Si", 0.5101, 0.1465, 0.4808], ["Ga", 0.3638, 0.155, 0.8106], ["O", 0.0727, 0.7232, 0.2892], ["O", 0.0543, 0.2336, 0.324], ["O", 0.1459, 0.0472, 0.3078], ["Ga", 0.5082, 0.5393, 0.7853], ["O", 0.3773, 0.0715, 0.3652], ["O", 0.3989, 0.3261, 0.6387], ["Ga", 0.4257, 0.8765, 0.4033], ["O", 0.5738, 0.7385, 0.7644], ["Ga", 0.0178, 0.2649, 0.4995], ["O", 0.4431, 0.2249, 0.4482], ["Si", 0.0827, 0.9071, 0.6649], ["Ga", 0.2314, 0.2326, 0.3041], ["O", 0.9359, 0.3391, 0.5427], ["O", 0.7288, 0.4279, 0.232], ["O", 0.4683, 0.8842, 0.3325], ["Ga", 0.7973, 0.3769, 0.5277], ["O", 0.81, 0.0126, 0.7114], ["O", 0.7803, 0.7311, 0.6992], ["Ga", 0.8541, 0.9258, 0.4738], ["O", 0.2455, 0.0137, 0.6448], ["O", 0.9583, 0.8464, 0.5003], ["Ga", 0.9483, 0.1474, 0.3816], ["O", 0.1814, 0.0347, 0.4381], ["Ga", 0.3087, 0.4048, 0.6846], ["Ga", 0.4015, 0.5645, 0.284], ["O", 0.2965, 0.9374, 0.2613], ["Ga", 0.2715, 0.4248, 0.4029], ["O", 0.3684, 0.7732, 0.8142], ["Ga", 0.4274, 0.0993, 0.2953], ["O", 0.6721, 0.3745, 0.3453], ["O", 0.0135, 0.5514, 0.2005], ["Ga", 0.2397, 0.5793, 0.8378], ["O", 0.4272, 0.5516, 0.3558], ["O", 0.0748, 0.2797, 0.4322], ["O", 0.3797, 0.5061, 0.4636], ["O", 0.6737, 0.8185, 0.3199], ["O", 0.9759, 0.8889, 0.6173], ["O", 0.0071, 0.4732, 0.6536], ["O", 0.3327, 0.5171, 0.7945], ["O", 0.1677, 0.3496, 0.5458], ["O", 0.4154, 0.3428, 0.8163], ["O", 0.4246, 0.0893, 0.5393], ["O", 0.699, 0.7572, 0.5011], ["O", 0.7959, 0.9579, 0.6077], ["O", 0.5976, 0.0393, 0.5925], ["O", 0.6767, 0.2496, 0.4821], ["O", 0.8682, 0.8547, 0.8041], ["O", 0.2783, 0.5208, 0.6426], ["O", 0.1355, 0.8301, 0.7979], ["O", 0.6131, 0.1312, 0.2821], ["Ga", 0.4922, 0.2924, 0.7011], ["O", 0.5759, 0.7712, 0.6486], ["Ga", 0.8605, 0.3792, 0.7019], ["O", 0.7585, 0.2069, 0.6593], ["O", 0.2053, 0.841, 0.5265], ["Ga", 0.4366, 0.7824, 0.7467], ["O", 0.2511, 0.389, 0.2676], ["Ga", 0.3949, 0.9086, 0.5567], ["Ga", 0.0791, 0.4021, 0.6016], ["Ga", 0.6724, 0.9804, 0.655], ["Ga", 0.7526, 0.7397, 0.2758], ["O", 0.4802, 0.4589, 0.7186], ["O", 0.7789, 0.0125, 0.2481], ["Ga", 0.5998, 0.4255, 0.2818], ["Ga", 0.2712, 0.783, 0.3021], ["Ga", 0.15, 0.9664, 0.5043], ["Ga", 0.5074, 0.6955, 0.492], ["Ga", 0.7935, 0.5574, 0.3729], ["Ga", 0.9795, 0.1912, 0.7069], ["O", 0.3986, 0.1289, 0.7397], ["Ga", 0.3881, 0.9866, 0.6794], ["O", 0.1695, 0.0975, 0.5557], ["Ga", 0.2836, 0.8629, 0.8448], ["O", 0.9557, 0.5668, 0.3925], ["O", 0.4724, 0.5658, 0.5636], ["O", 0.425, 0.2647, 0.278], ["O", 0.497, 0.1643, 0.6448], ["Ga", 0.6558, 0.9861, 0.3118], ["O", 0.8003, 0.6085, 0.3004], ["O", 0.9137, 0.864, 0.2431], ["O", 0.1563, 0.4953, 0.3708], ["Ga", 0.4215, 0.6794, 0.6057], ["H", 0.7073, 0.3517, 0.2082], ["H", 0.7948, 0.0799, 0.221], ["H", 0.1125, 0.613, 0.2064], ["H", 0.8516, 0.9818, 0.246], ["H", 0.029, 0.4422, 0.7838], ["H", 0.2423, 0.7109, 0.9243], ["H", 0.7604, 0.677, 0.81], ["H", 0.0751, 0.3253, 0.8788]]}, "structure_after_r2scan": {"lattice_angstrom": [[11.0, 0.0, 0.0], [-5.5, 9.526, 0.0], [0.0, 0.0, 25.445]], "sites_fractional": [["Mo", 0.1779, 0.72, 0.0545], ["S", 0.8448, 0.3864, 0.9932], ["S", 0.8434, 0.386, 0.1156], ["Mo", 0.3447, 0.0533, 0.0549], ["S", 0.0113, 0.7198, 0.9927], ["S", 0.0113, 0.7226, 0.115], ["Mo", 0.1784, 0.2202, 0.0548], ["S", 0.8439, 0.8869, 0.9926], ["S", 0.845, 0.8866, 0.1155], ["Mo", 0.3453, 0.5527, 0.0546], ["S", 0.0115, 0.2201, 0.9934], ["S", 0.011, 0.2191, 0.1163], ["Mo", 0.5108, 0.8862, 0.0549], ["S", 0.1773, 0.551, 0.9941], ["S", 0.1792, 0.5532, 0.1156], ["Mo", 0.5116, 0.3866, 0.0549], ["S", 0.1795, 0.0548, 0.9929], ["S", 0.1771, 0.0526, 0.116], ["Mo", 0.6781, 0.7201, 0.0544], ["S", 0.3454, 0.3863, 0.9933], ["S", 0.3451, 0.3866, 0.1164], ["Mo", 0.8444, 0.053, 0.0544], ["S", 0.5109, 0.7199, 0.9932], ["S", 0.5116, 0.7196, 0.1162], ["Mo", 0.6774, 0.2197, 0.0544], ["S", 0.345, 0.8875, 0.9935], ["S", 0.3439, 0.886, 0.1163], ["Mo", 0.8448, 0.5536, 0.0545], ["S", 0.5108, 0.2199, 0.9932], ["S", 0.5115, 0.22, 0.1164], ["Mo", 0.0114, 0.8877, 0.0536], ["S", 0.6776, 0.5529, 0.9932], ["S", 0.6787, 0.5543, 0.1161], ["Mo", 0.0107, 0.3859, 0.0552], ["S", 0.6771, 0.0527, 0.9933], ["S", 0.6781, 0.0534, 0.1161], ["O", 0.4468, 0.3187, 0.5431], ["O", 0.3826, 0.0412, 0.8596], ["O", 0.0546, 0.9689, 0.7161], ["O", 0.5205, 0.7722, 0.4273], ["Ga", 0.3392, 0.1554, 0.591], ["Ga", 0.7548, 0.2661, 0.321], ["Ga", 0.595, 0.6943, 0.3808], ["O", 0.8884, 0.5613, 0.5169], ["Ga", 0.1626, 0.6544, 0.6495], ["O", 0.0764, 0.5302, 0.8058], ["O", 0.9294, 0.3977, 0.2923], ["Ga", 0.985, 0.0547, 0.5894], ["Ga", 0.0942, 0.67, 0.7559], ["O", 0.4354, 0.7623, 0.5407], ["O", 0.4669, 0.9825, 0.459], ["O", 0.1718, 0.1102, 0.8177], ["Ga", 0.7569, 0.7759, 0.633], ["O", 0.926, 0.0706, 0.5198], ["O", 0.036, 0.212, 0.6359], ["Ga", 0.0845, 0.8837, 0.2713], ["O", 0.5202, 0.9428, 0.7097], ["Ga", 0.8109, 0.6764, 0.5266], ["O", 0.1723, 0.2745, 0.7321], ["Si", 0.6422, 0.1858, 0.6178], ["O", 0.1383, 0.5768, 0.4637], ["O", 0.1517, 0.5889, 0.5788], ["O", 0.2323, 0.7503, 0.3817], ["Ga", 0.9204, 0.5498, 0.2602], ["O", 0.775, 0.1285, 0.3558], ["O", 0.5667, 0.5712, 0.2601], ["Ga", 0.3392, 0.3973, 0.5256], ["O", 0.2131, 0.6953, 0.8902], ["O", 0.9323, 0.2928, 0.7479], ["O", 0.7086, 0.6313, 0.4057], ["Ga", 0.0541, 0.9395, 0.7874], ["O", 0.9117, 0.545, 0.7417], ["O", 0.6834, 0.3322, 0.5874], ["O", 0.2518, 0.6906, 0.7188], ["O", 0.6924, 0.5711, 0.7984], ["Ga", 0.7628, 0.8449, 0.7499], ["Ga", 0.2285, 0.3054, 0.8055], ["Ga", 0.7613, 0.5645, 0.7302], ["O", 0.7284, 0.6146, 0.5938], ["O", 0.0774, 0.7531, 0.6793], ["Si", 0.1106, 0.5923, 0.4027], ["O", 0.291, 0.2611, 0.3785], ["O", 0.8561, 0.9649, 0.4081], ["Ga", 0.554, 0.4521, 0.5929], ["O", 0.1698, 0.3766, 0.8642], ["Ga", 0.1057, 0.411, 0.3008], ["Ga", 0.0911, 0.6398, 0.5213], ["O", 0.3398, 0.8237, 0.6269], ["O", 0.6835, 0.3883, 0.7007], ["O", 0.2673, 0.6171, 0.2762], ["Si", 0.3165, 0.1369, 0.4057], ["Si", 0.5081, 0.137, 0.4813], ["Ga", 0.3635, 0.1508, 0.8117], ["O", 0.0689, 0.7145, 0.2915], ["O", 0.0529, 0.2275, 0.3247], ["O", 0.1398, 0.039, 0.307], ["Ga", 0.5069, 0.5324, 0.7862], ["O", 0.3734, 0.0636, 0.365], ["O", 0.3975, 0.3187, 0.6395], ["Ga", 0.4227, 0.8655, 0.4038], ["O", 0.5738, 0.7309, 0.7656], ["Ga", 0.0156, 0.2564, 0.5004], ["O", 0.4434, 0.2172, 0.4484], ["Si", 0.0817, 0.8989, 0.6654], ["Ga", 0.2284, 0.2244, 0.3045], ["O", 0.9327, 0.3292, 0.544], ["O", 0.7241, 0.4183, 0.2321], ["O", 0.4646, 0.8756, 0.333], ["Ga", 0.7951, 0.3682, 0.5287], ["O", 0.8085, 0.0047, 0.7125], ["O", 0.7795, 0.7228, 0.7001], ["Ga", 0.8516, 0.9178, 0.4746], ["O", 0.2444, 0.0042, 0.645], ["O", 0.9564, 0.8384, 0.5007], ["Ga", 0.9456, 0.1397, 0.3818], ["O", 0.1813, 0.0281, 0.4394], ["Ga", 0.3071, 0.398, 0.6857], ["Ga", 0.3987, 0.5569, 0.2847], ["O", 0.292, 0.9282, 0.262], ["Ga", 0.2684, 0.416, 0.4034], ["O", 0.3708, 0.7689, 0.8153], ["Ga", 0.4239, 0.0911, 0.2952], ["O", 0.6705, 0.3652, 0.3448], ["O", 0.0086, 0.5594, 0.1985], ["Ga", 0.2421, 0.5754, 0.8386], ["O", 0.424, 0.5432, 0.3564], ["O", 0.0716, 0.2711, 0.4329], ["O", 0.3762, 0.4971, 0.4643], ["O", 0.6713, 0.8107, 0.3205], ["O", 0.9739, 0.8797, 0.6181], ["O", 0.0062, 0.4638, 0.6556], ["O", 0.3308, 0.5118, 0.7937], ["O", 0.1651, 0.3413, 0.5468], ["O", 0.4149, 0.3387, 0.8175], ["O", 0.4219, 0.0799, 0.5397], ["O", 0.6964, 0.7482, 0.5014], ["O", 0.7937, 0.9494, 0.6085], ["O", 0.5949, 0.0305, 0.5937], ["O", 0.6751, 0.2389, 0.4834], ["O", 0.8697, 0.8487, 0.8047], ["O", 0.2771, 0.5139, 0.6434], ["O", 0.1376, 0.8257, 0.7982], ["O", 0.6087, 0.1218, 0.2816], ["Ga", 0.4906, 0.2847, 0.7018], ["O", 0.5743, 0.7623, 0.65], ["Ga", 0.8585, 0.3705, 0.7036], ["O", 0.7568, 0.1987, 0.6603], ["O", 0.2028, 0.832, 0.5273], ["Ga", 0.4365, 0.7743, 0.7476], ["O", 0.2497, 0.3813, 0.2681], ["Ga", 0.3919, 0.8994, 0.5576], ["Ga", 0.076, 0.3936, 0.6025], ["Ga", 0.6714, 0.9726, 0.656], ["Ga", 0.7495, 0.7317, 0.276], ["O", 0.4789, 0.4515, 0.7195], ["O", 0.7671, 0.9998, 0.2456], ["Ga", 0.5959, 0.4172, 0.2816], ["Ga", 0.2664, 0.7738, 0.3031], ["Ga", 0.148, 0.9585, 0.5055], ["Ga", 0.5048, 0.6862, 0.4929], ["Ga", 0.7907, 0.5478, 0.3726], ["Ga", 0.9781, 0.1835, 0.7079], ["O", 0.3973, 0.1222, 0.7409], ["Ga", 0.3868, 0.9785, 0.6801], ["O", 0.1677, 0.0893, 0.5569], ["Ga", 0.2867, 0.8597, 0.8453], ["O", 0.9521, 0.5556, 0.3925], ["O", 0.4689, 0.5572, 0.5645], ["O", 0.4215, 0.2565, 0.2785], ["O", 0.4954, 0.1564, 0.6459], ["Ga", 0.6511, 0.977, 0.3115], ["O", 0.7967, 0.6004, 0.3007], ["O", 0.9106, 0.853, 0.2428], ["O", 0.153, 0.4861, 0.3714], ["Ga", 0.4203, 0.673, 0.6068], ["H", 0.7015, 0.3406, 0.2089], ["H", 0.7692, 0.0551, 0.2158], ["H", 0.1078, 0.6213, 0.204], ["H", 0.8421, 0.9738, 0.2424], ["H", 0.0272, 0.4375, 0.7872], ["H", 0.1199, 0.6553, 0.905], ["H", 0.7593, 0.6669, 0.8119], ["H", 0.0847, 0.3217, 0.884]]}, "definitions": "The barrier for holes is the channel's valence edge less the insulator's, and that for electrons is the insulator's conduction edge less the channel's. By our own rule, the glass's valence edge passes over one filled level for every 20 anions, which in oxides usually puts it 0.2 to 0.7 eV under the highest, and with nitrogen can put it further. Its conduction edge passes over up to as many empty levels that are spread over fewer than ten atoms.", "run_times": ["r²SCAN and HSE06 on the channel in our DFT code, 2 runs (3 to 12 atoms): 8 to 30 s each on 16 vCPUs (AMD EPYC, Intel Xeon).", "melt, quench and vibrations of the glass with PET-MAD, 6 runs (125 atoms): 2,671 to 3,158 s each on 4 vCPUs (AMD EPYC).", "r²SCAN relaxation of the glass in our DFT code, 6 runs (125 atoms): 157 to 601 s each on 16 vCPUs (AMD EPYC, Intel Xeon).", "levels of the glass in our DFT code, once with HSE06 and twice with dielectric-dependent PBE0, 6 runs (125 atoms): 372 to 672 s each on 16 vCPUs (AMD EPYC).", "melt and quench of the film with PET-MAD, 16 runs (147 atoms): 2,360 to 4,564 s each on 4 vCPUs (AMD EPYC).", "relaxation of the sheet on the film with PET-MAD and D3, 16 runs (183 atoms): 611 to 953 s each on 4 vCPUs (AMD EPYC).", "r²SCAN+rVV10 relaxation of the stack in our DFT code, 16 runs (183 atoms): 59 to 314 s each on 16 vCPUs (AMD EPYC)."]}